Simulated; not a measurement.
{"formula": "LaAgSe2", "space_group": "P-42_1m", "property": "refractive index and optical absorption", "method": {"name": "r²SCAN+rVV10 by independent particles, moved to HSE06's gap, without excitons, local fields, phonons or spin–orbit coupling", "program": "dft", "known_error": "In our tests on 54 crystals with direct gaps over 1.2 eV, it missed the refractive index measured below the gap by 3% on average, while Abbe numbers were about a quarter too high, and absorption near the edge was often only half the measured."}, "notes": ["r²SCAN+rVV10 misplaces the f levels of La, so the transitions from or to them are unreliable.", "The onsets share the error of HSE06's gap. In our tests on 80 compounds of Cu or Ag, HSE06 missed the measured gap by 0.35 eV on average, and was usually too narrow.", "The remaining notes are on the crystal's structure and ground state.", "r²SCAN+rVV10 puts Cu's and Ag's filled d levels too high, so such a compound's gap is typically 0.6 to 1.1 eV too narrow, and can close."], "values": {"refractive_index_at_long_wavelengths": 2.66, "electronic_permittivity": 7.06, "refractive_index_at_589_nm": 2.94, "refractive_index_at_589_nm_by_polarisation": {"across c": 2.97, "along c": 2.87}, "birefringence_at_long_wavelengths": 0.104, "birefringence_at_589_nm": 0.099, "abbe_number": null, "onset_of_direct_absorption_at_1_per_μm_eV": 2.39, "onset_above_band_gap_eV": 0.48, "onset_of_direct_absorption_at_10_per_μm_eV": 3.16, "direct_absorption_at_589_nm_per_μm": 0, "efficiency_of_an_ideal_solar_cell_0.5_μm_thick_by_direct_absorption_percent": 11.1}, "structure": {"cell": {"a": 6.957, "c": 4.546}, "sites": [["Ag", "2a", 0, 0, 0], ["La", "2c", 0, 0.5, 0.2459], ["Se", "4e", 0.2, 0.7, 0.7503]], "relaxed_in": "r²SCAN+rVV10", "starting_structure": "a calculated one, made by putting other elements into a structure from the Materials Project or the Crystallography Open Database and relaxing it with the learned potential PET-OMat"}, "ground_state": {"method": "r²SCAN+rVV10", "program": "dft", "energy_above_hull_meV_per_atom": 54, "magnetic_order": "none"}, "notes_on_the_results": {"notes": ["Every transition is moved up by 0.48 eV, which makes the least direct gap 1.91 eV, as in HSE06. That is also its band gap.", "The transition across r²SCAN+rVV10's least direct gap, at Γ, is forbidden or nearly so: its Kane energy 2|p|²/m is under 0.01 eV. The first transition at that point whose mean Kane energy is 1 eV or more lies 0.41 eV higher.", "Direct absorption that is under 1 per μm, but can still matter in a thick piece, begins at the least direct gap of 1.91 eV.", "Some polarisation reaches 1 per μm at 2.32 eV, and at 2.53 eV all of them do, a spread of 0.21 eV. By axis, it is first reached at 2.53 eV across c and 2.32 eV along c.", "Up to 9 eV, the mean ε₂, smoothed by 0.1 eV, has peaks of 11 at 4.0 eV and 7.3 at 7.1 eV.", "The mean index rises by 0.2938 from 656 to 486 nm, for an Abbe number of 6.6, which doesn't count, since the crystal absorbs at or near those wavelengths.", "Sunlight (AM1.5G) offers 16.8 mA/cm² above the band gap of 1.91 eV, of which a film 500 nm thick on a mirror, with no reflection at its front, absorbs 7.6. With only the radiative loss of a perfect absorber with that gap, a film's efficiency would be 11.1%.", "The remaining notes are on the crystal's structure and ground state.", "Another structure of this formula, one built by analogy with a form of LaCuSe₂, in space group P2_1/c, lies 53 meV per atom below the crystal."]}, "run_times": {"this_property": ["HSE06 single point (8 atoms, 64 k-points): 20 s on 16 vCPUs (AMD EPYC).", "r²SCAN+rVV10 single point with independent-particle optics (8 atoms, 72 k-points, 36-point k-mesh for the optics, 126 bands, k·p interpolation between the k-points): 29 s on 4 vCPUs (AMD EPYC).", "r²SCAN+rVV10 single point with independent-particle optics (8 atoms, 72 k-points, 1 k-point for the optics, 37 empty bands): 14 s on 4 vCPUs (AMD EPYC).", "Together these used 8.2 vCPU-minutes."]}}